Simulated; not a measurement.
{"formula": "Fe3Sn2", "space_group": "R-3m", "property": "sound speeds, the Debye temperature, and rough estimates of the thermal conductivity", "method": {"name": "Christoffel's equation for sound, starting from the crystal as relaxed in PBE", "program": "dft", "run_in": "PBE", "by_quantity": ["Debye temperature, longitudinal speed of sound, transverse speed of sound: PBE, from the elastic constants"], "in_general": "The elastic constants, from strained cells in the ground state's own method, give the speeds and the Debye temperature. Cahill's model gives the conductivity of a glass, and Slack's formula a rough one for the crystal, with no scattering calculated and the anharmonicity guessed from Poisson's ratio. In our test on 51 measured crystals, with r²SCAN's elastic constants, Slack's was typically off by a factor of 2.6, either way. The ground state's own program gives the stresses. Our own scripts fit the elastic constants to them, and apply the published formulas."}, "structure": {"cell": {"a": 5.327, "c": 19.819}, "sites": [["Fe", "18h", 0.1594, 0.8406, 0.4472], ["Sn", "6c", 0, 0, 0.1052], ["Sn", "6c", 0, 0, 0.3306]], "relaxed_in": "PBE", "starting_structure": "a calculated one from the Materials Project"}, "values": {"longitudinal_sound_speed_of_a_polycrystal_in_km/s": 4.71, "shear_sound_speed_of_a_polycrystal_in_km/s": 2.65, "Debye_mean_of_the_sound_speeds_in_km/s": 2.95, "highest_sound_speed_in_any_direction_in_km/s": 4.96, "lowest_sound_speed_in_any_direction_in_km/s": 2.41, "acoustic_impedance_of_a_polycrystal_in_MRayl": 39.1, "Debye_temperature_from_the_elastic_constants_in_K": 346, "least_lattice_thermal_conductivity_at_300_K_by_Cahill's_model_in_W/(m_K)": 0.8, "lattice_thermal_conductivity_at_300_K_by_Slack's_formula_in_W/(m_K)": null}, "notes_on_the_results": {"notes": ["Sound, from the elastic constants by the DFT code's PBE: in a polycrystal 4.71 km/s lengthwise and 2.65 in shear, from a bulk modulus of 106 GPa, a shear modulus of 58.4 GPa and a density of 8.28 g/cm³. Its acoustic impedance is 39.1 MRayl.", "The three waves' speeds in km/s are 4.93, 2.77 and 2.41 along a; 4.63, 2.59 and 2.59 along c. Over all directions they range from 2.41 to 4.96.", "Debye temperature: 346 K, from a mean speed of 2.95 km/s, which is over the single crystal's directions and weights the slowest waves most.", "Cahill's model gives 0.80 W/(m K) at 300 K for the conductivity that its lattice would have as a glass, which is roughly the least that it could have.", "In PBE it is a metal, whose electrons carry and scatter heat, so Slack's estimate is left out."]}, "run_times": {"this_calculation": ["PBE relaxation in a fixed cell for the elastic constants, 5 runs (10 atoms, 13×13×13 k-mesh, spin-polarised): from 1.8 min (3 steps) to 11 min (5 steps) on 16 vCPUs, summing to 33 min."]}}